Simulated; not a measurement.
{"formula": "Na2TlLaBr6", "space_group": "R3", "property": "band gap", "method": {"name": "HSE06, without phonons or spin–orbit coupling, but for the values that name the coupling", "program": "dft", "known_error": "In our tests on ten halides of Tl or Pb, HSE06 without spin–orbit coupling missed the measured gap by 0.3 eV on average, either way."}, "notes": ["HSE06's band edges were sought on its k-mesh, at points where the ground state's bands lie at or near their edges, and where its own levels pointed to a narrower gap. So a place that symmetry doesn't fix is usually taken from those bands, and is only rough.", "The change that spin–orbit coupling makes to the gap is from HSE06 made self-consistent with it.", "In our tests on five halides of Tl or Pb, HSE06's gap with the coupling was 0.4 to 1.0 eV narrower than the measured one.", "Coordinates of k are in the reciprocal axes of the conventional cell."], "structure": {"cell": {"a": 7.569, "c": 20.279}, "sites": [["Na", "3a", 0, 0, 0], ["Na", "3a", 0, 0, 0.4873], ["Tl", "3a", 0, 0, 0.2029], ["La", "3a", 0, 0, 0.6834], ["Br", "9b", 0.0119, 0.3494, 0.7518], ["Br", "9b", 0.0138, 0.6046, 0.2537]], "relaxed_in": "r²SCAN+rVV10", "starting_structure": "a calculated one from the Alexandria database"}, "values": {"band_gap_eV": 4.85, "gap_type": "indirect", "valence_top_at": "zone-boundary point k = (0, 0, 1.5)", "conduction_bottom_at": "near k = (0.25, 0.25, 0)", "least_direct_gap_eV": 4.94, "least_direct_gap_at": "zone-boundary point k = (0, 0, 1.5)", "band_gap_with_spin_orbit_eV": 4.55, "gap_type_with_spin_orbit": "indirect, but nearly direct", "least_direct_gap_with_spin_orbit_eV": 4.56}, "ground_state": {"method": "r²SCAN+rVV10", "program": "dft", "energy_above_hull_meV_per_atom": 65, "band_gap_eV": 3.78, "band_gap_with_spin_orbit_eV": 3.66, "magnetic_order": "none"}, "run_times": {"this_property": ["HSE06 single point with band energies, 2 runs (10 atoms, 16 k-points): 19 s (bands at 3 k-points) and 32 s (bands at 2 k-points) on 16 vCPUs (Intel Xeon).", "HSE06+SOC single point with band energies (10 atoms, 16 k-points, bands at 3 k-points): 2.4 min on 16 vCPUs (Intel Xeon).", "Together these used 51 vCPU-minutes."]}}